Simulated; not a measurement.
{"formula": "Ca2MgSi2O7", "space_group": "P-42_1m", "property": "the electronic and static permittivities, Born charges and optical vibrations at Γ", "method": {"name": "the dielectric response, starting from the crystal as relaxed in PBEsol", "program": "our DFT code", "run_in": "PBEsol", "as_run": ["Our DFT code calculated the response to a field and the vibrations at Γ by perturbation theory in PBEsol, for the relaxed crystal."], "by_quantity": ["birefringence: PBEsol, of the electrons alone, at long wavelengths; in size", "refractive index: PBEsol, of the electrons alone, at long wavelengths"], "in_general": "Perturbation theory gives the electronic permittivity and, except in most magnets, the Born charges. Where it can't take the ground state's functional, another stands in. Harmonic vibrations give the ions' part. Against measurements, r²SCAN's electronic permittivity was typically 5% off (HSE06's 2%), at worst 31% high or 66% low, and the top frequency 3%. Across 120 crystals, r²SCAN's static permittivity was typically 4% off below 20, and 21% above. Our DFT code gives the electrons' response and force constants. A repeat uses VASP. Our own scripts take slopes where runs give only forces or Berry phases, impose symmetry and sum rules, find the modes, and apply Gonze and Lee's formulas."}, "notes": ["Our DFT code calculated the response to a field and the vibrations at Γ by perturbation theory in PBEsol, for the relaxed crystal."], "caution": "Some of these results are doubtful; see the notes after them.", "values": {"electronic_permittivity": 2.95, "static_permittivity": 12.3, "refractive_index": 1.718, "birefringence": 0.01, "lowest_optical_vibration_at_Γ_in_cm⁻¹": -16, "highest_vibration_at_Γ_without_the_longitudinal_shift_in_cm⁻¹": 999, "highest_vibration_at_Γ_with_the_longitudinal_shift_in_cm⁻¹": 1068}, "structure": {"cell": {"a": 7.817, "c": 4.977}, "sites": [["Ca", "4e", 0.1689, 0.6689, 0.4967], ["Mg", "2a", 0, 0, 0], ["Si", "4e", 0.3587, 0.8587, 0.07], ["O", "2c", 0, 0.5, 0.8103], ["O", "4e", 0.3577, 0.8577, 0.7469], ["O", "8f", 0.0822, 0.1838, 0.7775]], "relaxed_in": "PBEsol", "starting_structure": "a calculated one from the Materials Project"}, "notes_on_the_results": {"notes": ["Electronic permittivity ε∞, with the ions held: 2.94 in the plane of a and b and 2.97 along c, with a mean of 2.95. Well below the gap and above the vibrations, the mean gives a refractive index of 1.718, and the birefringence is 0.010, with the higher index for a field along c.", "Born charges in e, as means over directions: Ca +2.43 (principal values +2.11, +2.40 and +2.77), Mg +1.93 (principal values +1.60, +2.09 and +2.09), Si +2.78, O1 −1.89 (principal values −2.81, −1.56 and −1.31), O2 −1.74 (principal values −2.24, −1.60 and −1.40), O3 −1.74 (principal values −2.00, −1.70 and −1.52).", "Static permittivity, with the ions free and the cell held: 14.6 in the plane of a and b and 7.74 along c, with a mean of 12.3. Of the 9.35 that the ions add to the mean, 4.98 comes from the vibration at 116 cm⁻¹ (kinetic energy 46% Ca and 44% O). No mean frequency of the polar vibrations is given, since the lowest vibration came out imaginary.", "Optical vibrations at Γ, without the longitudinal shift, run from 16i to 999 cm⁻¹, and number 69. The lowest one's kinetic energy is 49% Ca and 47% O, and the highest one's 72% O and 27% Si. With the field that a long polar wave brings, the highest frequency in any direction is 1068 cm⁻¹, and that vibration's kinetic energy is 52% O and 48% Si.", "The lowest frequency is too near zero to tell whether the crystal would distort, since for such a vibration a real one under 26 cm⁻¹ can't be told from an imaginary one.", "By site, the lowest vibration's kinetic energy is 49% Ca, 28% O3 and 19% O2."], "on_the_method": {"caveats": ["No mean frequency of the polar vibrations is given, since the lowest vibration came out imaginary.", "The lowest frequency is too near zero to tell whether the crystal would distort, since for such a vibration a real one under 26 cm⁻¹ can't be told from an imaginary one."]}}, "run_times": {"this_calculation": ["Our DFT code, PBEsol DFPT Γ-point phonons, permittivity and Born charges with their ground state (24 atoms, 45 k-points, 96-point k-mesh for the field's response in a reduced basis): 1.8 min on 16 vCPUs (AMD EPYC)."]}}